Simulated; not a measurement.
{"formula": "Ga2TiO5", "space_group": "P2_1", "property": "band gap", "method": {"name": "HSE06, without phonons or spin–orbit coupling, but for the values that name the coupling", "program": "dft"}, "structure": {"cell": {"a": 5.217, "b": 9.892, "c": 7.319, "beta": 110.52}, "sites": [["Ga", "2a", 0.1212, 0, 0.4047], ["Ga", "2a", 0.223, 0.3113, 0.9298], ["Ga", "2a", 0.223, 0.6852, 0.9313], ["Ga", "2a", 0.2285, 0.6831, 0.4321], ["Ti", "2a", 0.1407, 0.9992, 0.9091], ["Ti", "2a", 0.2408, 0.3109, 0.4349], ["O", "2a", 0.0151, 0.4988, 0.3729], ["O", "2a", 0.0124, 0.5014, 0.8841], ["O", "2a", 0.1115, 0.683, 0.1555], ["O", "2a", 0.1316, 0.3336, 0.6558], ["O", "2a", 0.1237, 0.3224, 0.1577], ["O", "2a", 0.1131, 0.6744, 0.6511], ["O", "2a", 0.3988, 0.1346, 0.4788], ["O", "2a", 0.4067, 0.1308, 0.9737], ["O", "2a", 0.4027, 0.8662, 0.972], ["O", "2a", 0.4024, 0.865, 0.4802]], "relaxed_in": "r²SCAN", "starting_structure": "a calculated one from the Materials Project"}, "values": {"band_gap_eV": 4.84, "gap_type": "direct", "valence_top_at": "Γ", "conduction_bottom_at": "Γ", "least_direct_gap_eV": 4.84, "band_gap_with_spin_orbit_eV": 4.84}, "ground_state": {"method": "r²SCAN", "program": "dft", "energy_above_hull_meV_per_atom": 40, "band_gap_eV": 3.59, "magnetic_order": "none"}, "notes_on_the_results": {"notes": ["Spin–orbit coupling doesn't change the gap in r²SCAN on this structure, and so is taken not to change HSE06's."], "on_the_method": {"known_error": "In our tests on 35 oxides of early transition metals to which it gave over 4 eV, HSE06's gap was always wider than the measured one, mostly an edge of absorption, by 1.0 eV on average."}}, "run_times": {"this_property": ["HSE06 single point with band energies (32 atoms, 18 k-points, bands at 8 k-points): 74 s on 16 vCPUs (AMD EPYC).", "r²SCAN+SOC single point with band energies (32 atoms, 36 k-points, with a search for the band edges over many further k-points): 2.2 min on 16 vCPUs (AMD EPYC).", "Together these used 55 vCPU-minutes.", "Of these, the runs added for a study of the band edges with spin–orbit coupling (methods run: r²SCAN+SOC) used 35 vCPU-minutes.", "A calculation may also rest on runs that weren't added for it."]}}